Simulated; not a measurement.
{"formula": "Ta14WIr", "space_group": "Cmmm", "property": "plasma frequency and Fermi velocity", "method": {"name": "r²SCAN", "program": "The DFT code and BoltzTraP2 26.3.1", "known_error": "In our tests on 28 metals, its plasma frequencies missed the measured ones by 13% in the median and were mostly too high, most of all in the magnets Fe and FeSn, at 1.7 and 2.6 times the measured."}, "notes": ["BoltzTraP2 interpolated the bands from 6203 irreducible k-points. The sums over the Fermi surface are at 300 K, without spin–orbit coupling. The plasma frequency is Drude's, unscreened. All electrons are taken to have one mean free path λ, which isn't calculated. Correlations that make electrons heavier are left out."], "values": {"plasma_frequency_eV": 5.48, "rms_fermi_velocity_1e5_m_per_s": 4.77, "resistivity_times_mean_free_path_1e-16_ohm_m2": 8.32, "lowest_plasma_frequency_eV": 4.28, "highest_plasma_frequency_eV": 6.72, "resistivity_times_mean_free_path_along_best_axis_1e-16_ohm_m2": 5.6, "resistivity_times_mean_free_path_along_worst_axis_1e-16_ohm_m2": 13.2}, "structure": {"cell": {"a": 6.515, "b": 9.294, "c": 9.27}, "sites": [["Ta", "2a", 0, 0, 0], ["Ta", "2b", 0.5, 0, 0], ["Ta", "4e", 0.25, 0.25, 0], ["Ta", "4f", 0.25, 0.25, 0.5], ["Ta", "8n", 0, 0.2505, 0.249], ["Ta", "8o", 0.2518, 0, 0.2577], ["W", "2c", 0.5, 0, 0.5], ["Ir", "2d", 0, 0, 0.5]], "relaxed_in": "r²SCAN", "starting_structure": "a calculated one from the Alexandria database"}, "ground_state": {"method": "r²SCAN", "program": "dft", "energy_above_hull_meV_per_atom": 23, "magnetic_order": "none"}, "notes_on_the_results": {"notes": ["The plasma frequency is 6.72 eV along a, 5.16 along b and 4.28 along c, with a root mean square of 5.48. On their own k-mesh, these sums have 0.89 states per eV and atom at the Fermi level.", "The resistivity times λ is 5.60 × 10⁻¹⁶ Ω m² along a, 9.44 along b and 13.2 along c, with a harmonic mean of 8.32."]}, "run_times": {"this_property": ["r²SCAN single point with band energies, 19 runs (16 atoms, 144 k-points): from 13 s (bands at 140 k-points) to 2.0 min (bands at 886 k-points) on 16 vCPUs, summing to 22 min.", "BoltzTraP2, band interpolation and Boltzmann transport, 5 runs (16 atoms, 16 bands): from 5 s (55 irreducible k-points) to 33 s (2,316 irreducible k-points) on 4 vCPUs (AMD EPYC), summing to 59 s.", "BoltzTraP2, band interpolation and Boltzmann transport (16 atoms, 16 bands, 6,203 irreducible k-points): 2.5 min on 32 vCPUs (Intel Xeon).", "Together these used 7.3 vCPU-hours."]}}